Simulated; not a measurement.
{"formula": "W5Ge3", "space_group": "I4/mcm", "property": "plasma frequency and Fermi velocity", "method": {"name": "r²SCAN", "program": "The DFT code and BoltzTraP2 26.3.1", "known_error": "In our tests on 28 metals, its plasma frequencies missed the measured ones by 13% in the median and were mostly too high, most of all in the magnets Fe and FeSn, at 1.7 and 2.6 times the measured."}, "notes": ["BoltzTraP2 interpolated the bands from 236 irreducible k-points. The sums over the Fermi surface are at 300 K, without spin–orbit coupling. The plasma frequency is Drude's, unscreened. All electrons are taken to have one mean free path λ, which isn't calculated. Correlations that make electrons heavier are left out."], "caution": "The crystal's structure or ground state is in some doubt; see the notes after the results.", "structure": {"cell": {"a": 9.822, "c": 5.012}, "sites": [["W", "4b", 0, 0.5, 0.25], ["W", "16k", 0.075, 0.2303, 0], ["Ge", "4a", 0, 0, 0.25], ["Ge", "8h", 0.1695, 0.6695, 0]], "relaxed_in": "r²SCAN", "starting_structure": "a calculated one from the Materials Project"}, "values": {"plasma_frequency_eV": 3.28, "rms_fermi_velocity_1e5_m_per_s": 3.5, "resistivity_times_mean_free_path_1e-16_ohm_m2": 17.2, "lowest_plasma_frequency_eV": 3.19, "highest_plasma_frequency_eV": 3.32, "resistivity_times_mean_free_path_along_best_axis_1e-16_ohm_m2": 16.9, "resistivity_times_mean_free_path_along_worst_axis_1e-16_ohm_m2": 17.7}, "ground_state": {"method": "r²SCAN", "program": "dft", "energy_above_hull_meV_per_atom": 225, "magnetic_order": "none"}, "notes_on_the_results": {"notes": ["The plasma frequency is 3.32 eV in the ab plane and 3.19 along c, with a root mean square of 3.28.", "The resistivity times λ is 16.9 × 10⁻¹⁶ Ω m² in the ab plane and 17.7 along c, with a harmonic mean of 17.2.", "The remaining notes are on the crystal's structure and ground state.", "Learned potentials relaxed some other structures of this formula and put them higher, and DFT didn't calculate them, so one may still be lower."]}, "run_times": {"this_property": ["r²SCAN single point with band energies, 5 runs (16 atoms, 180 k-points): from 11 s (bands at 42 k-points) to 38 s (bands at 320 k-points) on 16 vCPUs (AMD EPYC), summing to 2.2 min.", "BoltzTraP2, band interpolation and Boltzmann transport, 3 runs (16 atoms, 10 bands): from 3 s (42 irreducible k-points) to 4 s (110 irreducible k-points) on 4 vCPUs (AMD EPYC), summing to 10 s.", "Together these used 36 vCPU-minutes."]}}